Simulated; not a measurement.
{"formula": "MgMnGa", "space_group": "P2_1/m", "property": "Bader charges", "method": {"name": "r²SCAN, with Bader's analysis of the density", "program": "our DFT code", "known_error": "In our tests on over 100 crystals, our DFT code's and VASP's mean charges of an element differed by 0.01 e in the median, and by about 0.3 e at most, in perchlorates, where our DFT code's match a calculation with all the electrons."}, "notes": ["A Bader charge is not an oxidation state: in a salt it's usually smaller, and in an alloy it also counts how the atoms share the space.", "Our own script averages the atoms' charges, and gives any maximum of the density on a bond between two like atoms of a non-metal or metalloid to those atoms.", "Electrons between the atoms, as in an electride, count as an atom's unless the density has a maximum there.", "The remaining notes are on the crystal's structure and ground state.", "r²SCAN can give a metal moments that are too large, or that the real one lacks, and can choose the wrong order.", "r²SCAN's large moments on Mn made several metals' volumes over 5% too large in our tests."], "caution": "The crystal's structure or ground state is in some doubt; see the notes after the results.", "structure": {"cell": {"a": 3.211, "b": 4.326, "c": 7.42, "beta": 91.08}, "sites": [["Mg", "2e", 0.2478, 0.25, 0.1263], ["Mn", "2e", 0.7277, 0.25, 0.4617], ["Ga", "2e", 0.2331, 0.25, 0.7458]], "relaxed_in": "r²SCAN", "starting_structure": "a calculated one from the Alexandria database"}, "values": {"mean_charges_e": {"Mg": 1.52, "Mn": 0.14, "Ga": -1.66}, "mean_basin_volumes_Å3": {"Mg": 6.9, "Mn": 15.6, "Ga": 29.0}}, "ground_state": {"method": "r²SCAN", "program": "our DFT code", "energy_above_hull_meV_per_atom": 24, "magnetic_order": "antiferromagnetic"}, "notes_on_the_results": {"notes": ["The remaining notes are on the crystal's structure and ground state.", "The crystal's relaxation began in space group P4/nmm with 6 atoms in the primitive cell, and didn't keep that symmetry.", "The crystal lies 24 meV per atom above another structure of this formula, one from our own calculations in space group Imma.", "The pattern of the opposed spins is in doubt, since the order that was lowest in rougher runs seems to lack a change of structure by which the ground state gained.", "Against the structure on which the magnetic orders were first compared, the lowest one's relaxation strains the crystal by up to 17.2% and shifts atoms by up to 0.30 Å."]}, "run_times": {"this_property": ["Our DFT code, r²SCAN single point with Bader charges (12 atoms, 420 k-points, spin-polarised): 25 s on 16 vCPUs (AMD EPYC)."]}}